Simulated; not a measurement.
{"capacitor": "A film of polar (Pca2₁) Hf₀.₅Zr₀.₅O₂ (111), 6 cation planes thick, at the polar bulk's lattice, between Ru(0001) electrodes, with V in place of all the outermost cations and 1/2 O added for each outermost cation at the top face", "model": "It's a periodic stack at 0 K, which starts as one domain with abrupt, coherent interfaces, though the search may move their outermost anions. One slab of the electrode joins the film's top to the next image's bottom, which shorts the capacitor. The cell's area is 45.3 Å², each plane has 4 of the film's cations, and the electrodes are strained onto it. The alloy is one ordered arrangement, with the same composition in every layer, so its gap can differ from a random alloy's. Unless a change is named, the film starts stoichiometric, with each face ending in a whole plane of O, one for each outermost cation. Its polar axis is at about 55° to its normal. Polarisation is counted from the cubic fluorite's, with every O kept between its two planes of cations.", "method": "Plane-wave PAW DFT in VASP 6.6.1 at 520 eV, with 4 irreducible k-points, Gaussian smearing of 0.15 eV and no spin. For each face the learned potential PET-MAD proposed structures, from a basin-hopping search of the registry and the outermost atoms' places, at one orientation of the electrode. Where it found several low ones, they were ranked by three DFT steps each, in a film of 4 cation planes whose middle was held as in the bulk. The whole stack's atoms and its third cell vector were then relaxed in r²SCAN+rVV10, with PET-MAD proposing the steps. Every other method is a single point on that structure. A barrier is the distance from the Fermi level to the film's band edge, extrapolated to its outermost cations along the straight line of the electrostatic potential at its middle's atoms, whose slope is the field. In a polar (001) fluorite that line is fitted with a tail from each face, which falls to 31% a plane, so its field is the one that the middle would have without the faces' distortions. r²SCAN+rVV10's edges are those of a crystal that repeats the film's middle, on a Γ-centred mesh and without spin–orbit coupling. Each other method's edges are those, moved by its difference from r²SCAN+rVV10 in the bulk. r²SCAN+rVV10, PBEsol, LDA and RPBE, whose gaps are too small, are each self-consistent in the whole stack. The values with HSE06's edges keep r²SCAN+rVV10's potential and Fermi level in the stack. The polarisation is the Berry phase of the crystal that repeats the middle, and the displacement field adds the electrons' response to the film's field, by PBEsol's optical permittivity. A layer's offset is null where it lacks a fifth or more of the bulk's anions. A contact is a pair within 1.2 times the sum of its covalent radii, and isn't a bond where anions lie between two metals.", "known_errors": "These ideal interfaces miss our marks against measured ones, which are rough, oxidised and full of defects. Our 52 barriers with HSE06's edges are a mean of 0.6 eV (28%) off, counting three that we couldn't calculate as wholly wrong, and their changes between electrodes 0.47 eV (94%), with 71% of signs right. In GaN the Fermi level always came out too near the valence band, by up to 1.2 eV. In our own tests, HSE06 in the whole stack differed from its edges alone by a mean of 0.15 eV, and by up to 0.7 (25%). An electrode twice as thick moved two stacks' barriers by up to 0.07 eV (3%), and Quantum ESPRESSO matched VASP's PBEsol barriers to a mean of 0.01 eV (under 1%). The barriers' changes on switching also miss our mark. Eight are a mean of 0.7 eV (130%) from measured ones, which is worse than guessing no change. SrRuO₃'s screening length on BaTiO₃ is 2.1 and 3.4 times two measured ones. An electrode twice as thick moved two stacks' changes by 0.05 eV (14 and 10%). The four built-in voltages that we checked against measurements were a mean of 1.3 V (about 190%) off, and two had the wrong sign. These energies have no measured values to be checked against. Faces of nearly the same energy can have very different barriers, and the search can miss a lower one. Between HfO₂, Hf₀.₅Zr₀.₅O₂ and ZrO₂ on one electrode, beyond the usual shift between those films, 30% of the barriers differed by over 0.25 eV (14% of their mean), and the worst by 2.5 eV, which can reverse the change on switching. So such a difference may come from the face that was found, and not from the film or electrode.", "doubts": ["Some of these results are doubtful; see the notes after them."], "the_film's_bulk": {"lattice": "stress-free", "atoms_in_its_cell": 12, "that_cell's_r²SCAN+rVV10_edges_A": [5.245, 5.035, 5.057], "angles_deg": [90.0, 90.0, 90.0], "gaps_eV": {"r²SCAN+rVV10": 4.59, "PBEsol": 4.03, "LDA": 3.97, "RPBE": 4.14, "TASK": 5.33, "HSE06": 5.75}, "the_polar_phase's_r²SCAN+rVV10_polarisation_across_the_film_uC_per_cm2": 31.9, "its_PBEsol_optical_permittivity": 5.31}, "the_electrodes": {"crystal": "hcp Ru", "face": "Ru(0001)", "r²SCAN+rVV10_bulk_a_b_c_A": [2.699, 2.699, 4.255], "principal_strains_to_fit_the_film_percent": [2.6, -0.1], "atomic_planes": 6, "atoms_in_its_first_plane": {"Ru": 7}}, "on_switching": {"about": "Each polarity has its own lowest interfaces, so these include any change in their bonding or registry, which a real electrode may not follow. The effective screening length is ε₀ times the barrier's change over the displacement field's, and is negative where that bonding outweighs the imperfect screening.", "the_bottom_electrode": {"electron_barrier_with_the_polarisation_pointing_away_less_towards_it_eV": {"the_methods_agree_in_sign": "yes"}}, "the_top_electrode": {"electron_barrier_with_the_polarisation_pointing_away_less_towards_it_eV": {"the_methods_agree_in_sign": "yes", "r²SCAN+rVV10_with_spin": -0.76}}, "built-in_voltage_as_the_top's_electron_barrier_less_the_bottom's_interpolated_to_no_displacement_field_V": {"the_methods_agree_in_sign": "yes"}, "mean_of_the_two_electron_barriers_upwards_less_downwards_eV": {"r²SCAN+rVV10": 0.2, "PBEsol": 0.19, "LDA": 0.2, "RPBE": 0.2, "the_methods_agree_in_sign": "yes"}, "energy_polarised_upwards_less_downwards_J_per_m2": {"r²SCAN+rVV10": -0.49, "PBEsol": -0.47, "LDA": -0.52, "RPBE": -0.37, "the_methods_agree_in_sign": "yes", "PBEsol_on_a_finer_k-mesh": -0.46, "r²SCAN+rVV10_with_spin": -0.52}, "r²SCAN+rVV10_voltage_on_the_top_electrode_that_would_make_both_equally_stable_to_first_order_V": 0.65}, "what_the_change_does": {"about": "These are against the same capacitor with no change. The changed face was searched afresh, so they include any change in its reconstruction or registry, which can outweigh a small change's own effect.", "without_the_change": "It stays polar, with 109% of the bulk's polarisation across its middle.", "polarised_upwards": {"outcome": "It stays polar, with 130% of the bulk's polarisation across its middle, though at a face it became distorted.", "shift_of_the_top's_electron_barrier_eV": {"r²SCAN+rVV10": 0.61, "PBEsol": 0.58, "LDA": 0.63, "RPBE": 0.62, "the_methods_agree_in_sign": "yes"}}, "polarised_downwards": {"outcome": "It stays polar, with 96% of the bulk's polarisation across its middle.", "shift_of_the_top's_electron_barrier_eV": {"the_methods_agree_in_sign": "yes"}}}, "polarised_upwards": {"outcome": "It stays polar, with 130% of the bulk's polarisation across its middle, though at a face it became distorted.", "between_the_outermost_cation_planes_A": 14.75, "barriers_at_the_bottom_and_top_eV": {"HSE06's edges on r²SCAN+rVV10's line-up": {"for_electrons": [2.33, 3.05], "for_holes": [3.41, 2.68]}, "r²SCAN+rVV10": {"for_electrons": [1.9, 2.63], "for_holes": [2.67, 1.94]}, "PBEsol": {"for_electrons": [1.63, 2.33], "for_holes": [2.38, 1.68]}, "LDA": {"for_electrons": [1.59, 2.32], "for_holes": [2.37, 1.63]}, "RPBE": {"for_electrons": [1.71, 2.43], "for_holes": [2.41, 1.69]}, "PBEsol_on_a_finer_k-mesh": {"for_electrons": [1.64, 2.34], "for_holes": [2.37, 1.66]}, "r²SCAN+rVV10_with_spin": {"for_electrons": [1.92, 3.01], "for_holes": [2.66, 1.56]}}, "upward_field_in_the_film_MV_per_cm": {"r²SCAN+rVV10": 4.9, "PBEsol": 4.8, "LDA": 5.0, "RPBE": 4.9}, "r²SCAN+rVV10_in_the_middle": {"upward_polarisation_of_its_structure_at_no_field_uC_per_cm2": 41.6, "upward_displacement_field_uC_per_cm2": 43.9, "strain_across_the_film_percent": -0.2}, "r²SCAN+rVV10_cation_planes_from_the_bottom": {"height_A": [0.0, 2.96, 5.91, 8.86, 11.8, 14.75], "cations'_offset_above_their_layer's_anions_A": [0.18, 0.21, 0.2, 0.2, 0.22, 0.22], "that_offset_in_the_bulk_A": [0.17, 0.17, 0.17, 0.17, 0.17, 0.17], "states_at_the_Fermi_level_per_eV_and_cation": [0.077, 0.0045, 0.00023, 0.00063, 0.017, 1.6], "nearest_phase_of_each_layer": ["polar upwards", "polar upwards", "polar upwards", "polar upwards", "polar upwards", "distorted"], "cations'_mean_Bader_charge_e": [2.58, 2.67, 2.67, 2.67, 2.67, 2.1]}, "r²SCAN+rVV10_interfaces": {"bottom": {"outermost_cations_to_the_electrode's_first_plane_A": 2.9, "that_plane's_buckling_A": 0.16, "outermost_non-metals'_heights_beyond_those_cations_A": {"O": [0.75, 0.81, 0.86, 1.0]}, "contacts_from_the_film_to_the_electrode": [{"pair": "O–Ru", "per_nm2": 11.0, "shortest_and_mean_A": [1.97, 2.17]}, {"pair": "Zr–Ru", "per_nm2": 17.7, "shortest_and_mean_A": [2.98, 3.46]}, {"pair": "Hf–Ru", "per_nm2": 15.5, "shortest_and_mean_A": [3.01, 3.43]}], "Bader_charge_of_the_electrode's_nearer_half_e_per_nm2": 1.48, "outermost_non-metals'_mean_Bader_charges_e": {"O": -1.24}, "search": "Of 192 structures relaxed on PET-MAD, no other was distinct and low enough to try in DFT."}, "top": {"outermost_cations_to_the_electrode's_first_plane_A": 2.96, "that_plane's_buckling_A": 0.09, "outermost_non-metals'_heights_beyond_those_cations_A": {"O": [-0.67, 0.8, 0.89, 0.97, 1.0, 1.16]}, "contacts_from_the_film_to_the_electrode": [{"pair": "O–Ru", "per_nm2": 11.0, "shortest_and_mean_A": [1.98, 2.05]}, {"pair": "V–Ru", "per_nm2": 15.5, "shortest_and_mean_A": [2.45, 3.07]}], "the_film_is_reconstructed_here": "Its outermost cations lie up to 1.5 Å from the bulk's sites, and its atoms under the outermost cations lie up to 0.8 Å from the bulk's sites.", "Bader_charge_of_the_electrode's_nearer_half_e_per_nm2": 2.79, "outermost_non-metals'_mean_Bader_charges_e": {"O": -1.02}, "search": "PET-MAD relaxed 192 structures, and DFT tried 4. In J/m² over the chosen one they had 0.05, 0.15, 0.00, 0.06 in r²SCAN+rVV10, roughly, and -0.04, -0.00, 0.00, 0.00 on PET-MAD."}}, "r²SCAN+rVV10_structure": {"formula": "O50Hf10Zr10V4Ru42", "cell_A": [[-3.486, 6.227, 0.0], [-7.27, 0.0, 0.0], [0.451, 0.581, 31.028]], "only_these_atoms_are_printed": "those from 0.7 Å inside the outermost cations' planes to 3.7 Å outside", "atoms_x_y_z_A": "Ru -5.79 2.94 -2.96; Ru -7.83 4.69 -2.95; Ru -3.78 1.14 -2.94; Ru -6.31 0.36 -2.92; Ru -1.16 1.99 -2.89; Ru -3.25 3.83 -2.85; Ru -5.31 5.58 -2.81; O -7.81 4.45 -1.00; O -1.06 1.62 -0.86; O -5.63 1.06 -0.81; O -3.28 4.18 -0.75; O -5.46 5.33 -0.46; Hf -3.53 6.18 -0.11; Zr -5.19 3.18 -0.06; Zr -7.34 6.20 -0.02; Hf -8.94 3.22 0.19; O -3.50 1.99 0.50; O -8.62 4.32 14.09; O -6.66 2.50 14.15; V -6.77 4.49 14.26; V -3.14 4.49 14.39; V -3.36 1.53 14.84; V -7.02 1.44 15.53; O -1.66 1.39 15.55; O -10.41 5.87 15.64; O -4.82 1.09 15.72; O -3.48 3.35 15.75; O -6.60 4.72 15.92; Ru -1.78 1.47 17.66; Ru -4.44 0.62 17.70; Ru -10.50 5.88 17.71; Ru -6.47 2.35 17.73; Ru -3.80 3.28 17.74; Ru -8.46 4.17 17.74; Ru -5.91 4.99 17.75"}}, "polarised_downwards": {"outcome": "It stays polar, with 96% of the bulk's polarisation across its middle.", "between_the_outermost_cation_planes_A": 14.59, "barriers_at_the_bottom_and_top_eV": {"HSE06's edges on r²SCAN+rVV10's line-up": {"for_electrons": [2.5, 2.47], "for_holes": [3.2, 3.22]}, "r²SCAN+rVV10": {"for_electrons": [2.08, 2.05], "for_holes": [2.46, 2.49]}, "PBEsol": {"for_electrons": [1.79, 1.78], "for_holes": [2.18, 2.18]}, "LDA": {"for_electrons": [1.73, 1.77], "for_holes": [2.19, 2.15]}, "RPBE": {"for_electrons": [1.86, 1.87], "for_holes": [2.22, 2.21]}, "PBEsol_on_a_finer_k-mesh": {"for_electrons": [1.78, 1.79], "for_holes": [2.19, 2.18]}, "r²SCAN+rVV10_with_spin": {"for_electrons": [2.09, 2.25], "for_holes": [2.45, 2.29]}}, "upward_field_in_the_film_MV_per_cm": {"PBEsol": 0.0}, "r²SCAN+rVV10_in_the_middle": {"upward_polarisation_of_its_structure_at_no_field_uC_per_cm2": -30.6, "upward_displacement_field_uC_per_cm2": -30.7, "strain_across_the_film_percent": 0.1}, "r²SCAN+rVV10_cation_planes_from_the_bottom": {"height_A": [0.0, 2.93, 5.89, 8.84, 11.8, 14.59], "cations'_offset_above_their_layer's_anions_A": [-0.21, -0.16, -0.16, -0.16, -0.16, -0.26], "that_offset_in_the_bulk_A": [-0.17, -0.17, -0.17, -0.17, -0.17, -0.17], "states_at_the_Fermi_level_per_eV_and_cation": [0.11, 0.0055, 0.00032, 0.00064, 0.014, 1.5], "nearest_phase_of_each_layer": ["polar downwards, but distorted", "polar downwards", "polar downwards", "polar downwards", "polar downwards", "polar downwards, but distorted"], "cations'_mean_Bader_charge_e": [2.53, 2.67, 2.67, 2.67, 2.67, 2.18]}, "r²SCAN+rVV10_interfaces": {"bottom": {"outermost_cations_to_the_electrode's_first_plane_A": 2.82, "that_plane's_buckling_A": 0.16, "outermost_non-metals'_heights_beyond_those_cations_A": {"O": [-0.26, 0.66, 0.76, 0.81]}, "contacts_from_the_film_to_the_electrode": [{"pair": "O–Ru", "per_nm2": 6.6, "shortest_and_mean_A": [2.04, 2.09]}, {"pair": "Zr–Ru", "per_nm2": 17.7, "shortest_and_mean_A": [2.97, 3.41]}, {"pair": "Hf–Ru", "per_nm2": 13.3, "shortest_and_mean_A": [3.0, 3.31]}], "Bader_charge_of_the_electrode's_nearer_half_e_per_nm2": -0.66, "outermost_non-metals'_mean_Bader_charges_e": {"O": -1.27}, "search": "PET-MAD relaxed 192 structures, and DFT tried 4. In J/m² over the chosen one they had 0.00, 0.05, 0.06, 0.30 in r²SCAN+rVV10, roughly, and 0.00, 0.02, 0.09, 0.31 on PET-MAD."}, "top": {"outermost_cations_to_the_electrode's_first_plane_A": 3.31, "that_plane's_buckling_A": 0.08, "outermost_non-metals'_heights_beyond_those_cations_A": {"O": [0.43, 1.2, 1.23, 1.25, 1.46, 1.48]}, "contacts_from_the_film_to_the_electrode": [{"pair": "O–Ru", "per_nm2": 11.0, "shortest_and_mean_A": [1.92, 2.01]}, {"pair": "V–Ru", "per_nm2": 13.3, "shortest_and_mean_A": [3.5, 3.53]}], "the_film_is_reconstructed_here": "Its atoms under the outermost cations lie up to 0.9 Å from the bulk's sites.", "Bader_charge_of_the_electrode's_nearer_half_e_per_nm2": 3.83, "outermost_non-metals'_mean_Bader_charges_e": {"O": -0.92}, "search": "PET-MAD relaxed 192 structures, and DFT tried 4. In J/m² over the chosen one they had 0.00, 0.07, 0.01, 0.50 in r²SCAN+rVV10, roughly, and 0.00, 0.09, 0.10, 0.62 on PET-MAD."}}, "r²SCAN+rVV10_structure": {"formula": "O50V4Hf10Zr10Ru42", "cell_A": [[-3.486, 6.227, 0.0], [-7.27, 0.0, 0.0], [1.202, -1.362, 31.131]], "only_these_atoms_are_printed": "those from 0.7 Å inside the outermost cations' planes to 3.7 Å outside", "atoms_x_y_z_A": "Ru -8.20 2.21 -2.88; Ru -6.11 0.44 -2.86; Ru -2.91 3.95 -2.84; Ru -5.52 3.05 -2.83; Ru -3.47 1.35 -2.81; Ru -7.65 4.89 -2.79; Ru -4.85 5.86 -2.72; O -5.72 2.87 -0.81; O -7.80 4.60 -0.76; O -4.23 6.12 -0.66; Hf -5.88 4.88 -0.08; Zr -9.70 4.95 -0.06; Zr -7.53 1.98 0.00; Hf -4.04 1.99 0.15; O -2.13 2.73 0.26; O -5.74 0.75 0.56; O -6.43 4.54 14.01; V -5.60 3.05 14.47; V -7.17 0.59 14.57; V -2.14 2.76 14.64; V -3.55 0.14 14.68; O -5.33 0.94 14.72; O -7.46 2.33 15.02; O -2.93 1.54 15.79; O -9.38 3.93 15.81; O -3.90 5.90 15.84; O -5.16 3.32 16.05; O -7.27 5.46 16.06; Ru -9.45 4.12 17.85; Ru -4.19 5.94 17.86; Ru -7.42 2.37 17.89; Ru -2.79 1.49 17.89; Ru -5.40 0.59 17.92; Ru -6.88 5.06 17.93; Ru -4.85 3.26 17.94"}}, "notes_on_the_results": {"doubts": ["With the film polarised upwards, spin moves r²SCAN+rVV10's barriers by up to 0.381 eV (8.3% of its gap), and the voltage across the film from 0.728 to 1.095 V (by 50%).", "With the film polarised downwards, spin moves r²SCAN+rVV10's barriers by up to 0.203 eV (4.4% of its gap), and the voltage across the film from -0.029 to 0.161 V (by 651%)."]}, "run_times": ["r²SCAN+rVV10 relaxation of the film's bulk crystal in VASP (12 atoms): 830 s on 32 vCPUs (AMD EPYC).", "r²SCAN+rVV10, PBEsol, LDA, RPBE, TASK band edges of the film's bulk crystal in VASP (12 atoms): 117 s on 32 vCPUs (AMD EPYC).", "HSE06 band edges of the film's bulk crystal in VASP (12 atoms): 3,415 s on 32 vCPUs (AMD EPYC).", "r²SCAN+rVV10 Berry phases and PBEsol optical permittivity of the film's bulk crystal in VASP (12 atoms): 938 s on 32 vCPUs (AMD EPYC).", "r²SCAN+rVV10 relaxation of an electrode's bulk crystal in VASP (2 atoms): 217 s on 16 vCPUs (AMD EPYC).", "search for an interface's structure with the learned potential PET-MAD, 4 runs (78 to 80 atoms): 348 to 517 s each on 32 vCPUs (AMD EPYC).", "first relaxation of a capacitor with the learned potential PET-MAD, 15 runs (90 to 116 atoms): 9 to 27 s each on 8 vCPUs (AMD EPYC, Intel Xeon).", "r²SCAN+rVV10 relaxation of a capacitor in VASP, with steps from PET-MAD, 16 runs (90 to 116 atoms): 1,007 to 5,400 s each on 32 vCPUs (AMD EPYC, Intel Xeon).", "r²SCAN+rVV10 single point of a capacitor in VASP, with Bader charges by critic2, 3 runs (114 to 116 atoms): 701 to 1,886 s each on 32 vCPUs (AMD EPYC, Intel Xeon).", "PBEsol, LDA, RPBE single points of a capacitor in VASP, 3 runs (114 to 116 atoms): 815 to 1,180 s each on 32 vCPUs (AMD EPYC, Intel Xeon).", "PBEsol single point of a capacitor in VASP, 3 runs (114 to 116 atoms): 1,145 to 1,480 s each on 32 vCPUs (AMD EPYC, Intel Xeon).", "r²SCAN+rVV10 single point of a capacitor with spin in VASP, 3 runs (114 to 116 atoms): 1,820 to 3,665 s each on 32 vCPUs (AMD EPYC, Intel Xeon).", "single points of a capacitor in VASP, with no result, 2 runs: 1,455 to 1,829 s each on 32 vCPUs (Intel Xeon).", "r²SCAN+rVV10 band edges and Berry phase of a crystal that repeats the film's middle in VASP, 3 runs (12 atoms): 73 to 90 s each on 32 vCPUs (AMD EPYC, Intel Xeon).", "TASK single point of a capacitor in VASP (114 atoms): 727 s on 32 vCPUs (Intel Xeon)."]}